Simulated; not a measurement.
{"formula": "HfTi3Zn2", "space_group": "P4mm", "property": "electric field gradients and quadrupole couplings", "method": {"name": "r²SCAN", "program": "dft", "known_error": "In our tests on 74 crystals, 83 quadrupole couplings of various elements lay typically 10% from the measured ones, and within 25% four times in five, though small ones can be far off."}, "notes": ["The gradients are for atoms at rest. Vzz is the tensor's principal value of largest size. A coupling is the size of eQVzz/h, for the isotope's tabulated quadrupole moment Q (Stone, IAEA, INDC(NDS)-0833, 2021). A site's number counts its element's sites in the structure's order.", "Spin–orbit coupling is left out, which can move the gradients at and beside Hf. In our tests it moved some heavy elements' by next to nothing, and Bi's in Bi₂Se₃ by over half."], "caution": "Some of these results are doubtful; see the notes after them.", "structure": {"cell": {"a": 3.091, "c": 10.635}, "sites": [["Hf", "1a", 0, 0, 0], ["Ti", "1a", 0, 0, 0.3344], ["Ti", "1b", 0.5, 0.5, 0.5002], ["Ti", "1b", 0.5, 0.5, 0.8145], ["Zn", "1a", 0, 0, 0.6558], ["Zn", "1b", 0.5, 0.5, 0.1807]], "relaxed_in": "r²SCAN", "starting_structure": "a calculated one from the Open Quantum Materials Database"}, "values": {"sites": {"Hf": {"Vzz_1e21_V_per_m2": 2.43, "asymmetry": 0.0, "isotope": "177Hf", "quadrupole_coupling_size_MHz": 198, "highest_NQR_line_MHz": 42.4}, "Ti1": {"Vzz_1e21_V_per_m2": 1.13, "asymmetry": 0.0, "isotope": "49Ti", "quadrupole_coupling_size_MHz": 6.73, "highest_NQR_line_MHz": 1.44}, "Ti2": {"Vzz_1e21_V_per_m2": 0.79, "asymmetry": 0.0, "isotope": "49Ti", "quadrupole_coupling_size_MHz": 4.7, "highest_NQR_line_MHz": 1.01}, "Ti3": {"Vzz_1e21_V_per_m2": -0.16, "asymmetry": 0.0, "isotope": "49Ti", "quadrupole_coupling_size_MHz": 0.94, "highest_NQR_line_MHz": 0.201}, "Zn1": {"Vzz_1e21_V_per_m2": -1.63, "asymmetry": 0.0, "Vzz_axis": "along c", "isotope": "67Zn", "quadrupole_coupling_size_MHz": 4.8, "highest_NQR_line_MHz": 1.44}, "Zn2": {"Vzz_1e21_V_per_m2": -1.76, "asymmetry": 0.0, "Vzz_axis": "along c", "isotope": "67Zn", "quadrupole_coupling_size_MHz": 5.2, "highest_NQR_line_MHz": 1.56}}}, "ground_state": {"method": "r²SCAN", "program": "dft", "energy_above_hull_meV_per_atom": 12, "magnetic_order": "none"}, "notes_on_the_results": {"notes": ["At Hf, Ti1, Ti2 and Ti3, a coarser mesh of k-points may change the gradient by up to a quarter, or by 0.04 × 10²¹ V/m² where it is small."]}, "run_times": {"this_property": ["r²SCAN single point with electric field gradients (6 atoms, 3,920 k-points): 23 s on 16 vCPUs (AMD EPYC).", "r²SCAN single point with electric field gradients (6 atoms, 1,800 k-points): 41 s on 4 vCPUs (AMD EPYC).", "Together these used 8.9 vCPU-minutes."]}}